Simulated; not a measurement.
{"formula": "Ag2SnTe2Se", "space_group": "Cmc2_1", "property": "piezoelectric response", "method": {"name": "r²SCAN+rVV10, from the Berry phases and stresses of strained cells, the Born charges and the vibrations at Γ, at 0 K, with the response to a field in r²SCAN", "program": "dft", "known_error": "In our tests of r²SCAN on three crystals like wurtzite, d₃₃ was 2 to 20% from the measured one, and a soft crystal's coefficients, or those whose electrons' and atoms' parts largely cancel, can be much further off."}, "notes": ["The coefficients are the independent ones of one domain, in Voigt's notation, with x along a and y in the plane of a and b. e is for a held strain, and d for a free crystal. Both change sign in the inverted crystal.", "The values leave out spin–orbit coupling.", "The remaining notes are on the crystal's structure and ground state.", "The ground state's two gaps alone don't show whether spin–orbit coupling has inverted the bands.", "r²SCAN+rVV10 puts Cu's and Ag's filled d levels too high, so such a compound's gap is typically 0.6 to 1.1 eV too narrow, and can close."], "caution": "Some of these results are doubtful; see the notes after them.", "values": {"largest_longitudinal_e_C_per_m2": null, "largest_longitudinal_d_pC_per_N": null, "largest_shear_d_pC_per_N": null, "size_of_hydrostatic_d_pC_per_N": null, "largest_longitudinal_g_mV_m_per_N": null, "largest_thickness_coupling_k2_percent": null, "largest_shear_thickness_coupling_k2_percent": null, "largest_clamped_film_e31f_C_per_m2": null, "largest_harvesting_figure_GPa": null, "e_C_per_m2": null, "d_pC_per_N": null}, "structure": {"cell": {"a": 13.449, "b": 7.629, "c": 7.246}, "sites": [["Ag", "8b", 0.1559, 0.1683, 0], ["Sn", "4a", 0, 0.3402, 0.494], ["Te", "8b", 0.1681, 0.1746, 0.379], ["Se", "4a", 0, 0.3385, 0.8631]], "relaxed_in": "r²SCAN+rVV10", "starting_structure": "a calculated one from the Alexandria database"}, "ground_state": {"method": "r²SCAN+rVV10", "program": "dft", "energy_above_hull_meV_per_atom": 58, "magnetic_order": "none"}, "notes_on_the_results": {"notes": ["The numbers that follow are only as calculated, and are too unsure to count as results. In r²SCAN+rVV10 the least direct gap is only 0.18 eV, under our limit of 0.3 eV, below which the response to a field may not be converged.", "Piezoelectric stress coefficients, with x along a and y in the plane of a and b: e₁₅ = −0.07, e₂₄ = 0.05, e₃₁ = −0.08, e₃₂ = −0.21 and e₃₃ = 0.00 C/m². Strain coefficients, for a free crystal, as calculated but too unsure to count: d₁₅ = −6.2, d₂₄ = 6.1, d₃₁ = 1.1, d₃₂ = −5.2 and d₃₃ = 1.8 pC/N.", "Elastic constants, with the atoms free and no field: C₁₁ = 60.0, C₁₂ = 39.4, C₁₃ = 35.0, C₂₂ = 60.6, C₂₃ = 33.2, C₃₃ = 74.1, C₄₄ = 8.4, C₅₅ = 11.1 and C₆₆ = 10.9 GPa.", "The longitudinal e is largest in size along (x, y, z) = (0.82, 0.00, 0.58), at −0.08 C/m². Of that, +0.17 comes from the electrons with the atoms held, and −0.25 from the atoms' shifts.", "A plate's most nearly longitudinal thickness vibration has a coupling k² of up to 0.1%, with the plate's normal along (x, y, z) = (0.84, 0.00, 0.54). Along it, the static permittivity with the cell held is 14.5, and the stiffness against stretching is 60 GPa. A shear thickness vibration's k² is up to 0.4%, with the normal along a. Its motion is along (x, y, z) = (0.00, 0.00, 1.00), with an e of 0.07 C/m² in size and a stiffness at zero field of 11.1 GPa. The static permittivity along that normal is 13.4.", "In a film that its substrate holds in the plane, the transverse coefficient e₃₁,f, which is the charge on its faces for a stretch in the plane, is up to 0.21 C/m² in size, with the film's normal along c. With that normal, e₃₁,f is −0.21 C/m² for a stretch along (x, y, z) = (0.00, 1.00, 0.00), against −0.08 for one across that. Of the −0.21, +0.68 comes from the electrons with the atoms held, and −0.89 from the atoms' shifts, to which the vibration at 131 cm⁻¹ (53% Te and 43% Ag, by kinetic energy) gives −0.49. The harvesting figure e₃₁,f²/ε is up to 0.30 GPa, with the normal along c, where the film's relative permittivity is 17.3.", "In size, the largest longitudinal d is 1.8 pC/N, along c. The largest voltage coefficient g of a plate with electrodes on its faces, which is d over the free crystal's permittivity, both along its normal, is 13.3 mV m/N, along (x, y, z) = (0.88, 0.00, 0.47). The largest shear coefficient of any cut is 7.1 pC/N in size, with the field along (x, y, z) = (0.60, 0.00, 0.80), and the shear in the plane normal to the field. The hydrostatic coefficient, which is the polarisation that an equal pressure on all sides gives, is 2.3 pC/N in size. For a field along the polar axis, in whichever sense gives the larger result, the least of the three principal strain coefficients is −1.8 pC/N.", "A run warned that its k-mesh is coarse for the Berry phase, since the states at two neighbouring points overlap by only 0.66. So e and the figures that follow from it may be off, by an amount that we haven't tested."]}, "run_times": {"this_property": ["r²SCAN+rVV10 finite-difference Γ-point phonons with their ground state (12 atoms, 5×5×5 k-mesh): 13 s on one H100 GPU.", "r²SCAN DFPT permittivity and Born charges with their ground state (12 atoms, 5×5×5 k-mesh, 576-point k-mesh for the density and further k-points of its own for the field's response): 3.0 min on 16 vCPUs (AMD EPYC).", "r²SCAN+rVV10 single point with Berry-phase polarisation, 7 runs (12 atoms, 252 k-points): 22 to 46 s each on 16 vCPUs, summing to 3.7 min.", "Together these used 1.8 vCPU-hours and 13 s of an H100."]}}